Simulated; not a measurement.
{"formula": "YPdSi", "space_group": "Pmmn", "property": "surface energy and work function", "of": {"face": "(0 0 1)", "termination": "Pd, with Si at 0.11 Å and Y at 1.00 Å beneath it as cut"}, "method": {"name": "r²SCAN on a slab", "program": "dft", "known_error": "In our r²SCAN tests, work functions were 0.2 eV too low on average and up to 0.7 (37 faces of 16 crystals), and five elements' mean surface energies within 21% of measurement; compounds' are untested."}, "notes": ["The surface stress is rough: in our test on one face of a metal, it went from 0.8 to 1.9 N/m with the mesh and the thickness.", "The slab is bare and stoichiometric. A learned potential (PET-OMat) chose its cut and starting positions, from which r²SCAN relaxed it. A reconstruction may have been missed, and no other thickness was tried."], "values": {"surface_energy_J_per_m2": 1.73, "work_function_eV": 4.19, "tensile_surface_stress_averaged_over_directions_N_per_m": 1.8, "outer_atoms_move_out_from_slab_middle_A": {"Pd": -0.18}}, "structure": {"origin_choice": 2, "cell": {"a": 4.322, "b": 13.996, "c": 7.437}, "sites": [["Y", "2a", 0.25, 0.25, 0.1995], ["Y", "2b", 0.25, 0.75, 0.2081], ["Y", "4e", 0.25, 0.002, 0.2891], ["Pd", "4e", 0.25, 0.1419, 0.5762], ["Pd", "4e", 0.25, 0.5947, 0.9186], ["Si", "4e", 0.25, 0.1036, 0.9077], ["Si", "4e", 0.25, 0.6576, 0.5904]], "relaxed_in": "r²SCAN", "starting_structure": "a calculated one from the Materials Project", "slab": {"atoms": 48, "thickness_A": 14.9, "surface_cell": {"a": 4.32, "b": 14.0, "gamma": 90.0}}}, "ground_state": {"method": "r²SCAN", "program": "dft", "energy_above_hull_meV_per_atom": 0, "magnetic_order": "none"}, "notes_on_the_results": {"notes": ["The cut breaks 13.2 Pd–Si (2.50 Å), 13.2 Y–Pd (2.90 to 3.18 Å) and 13.2 Y–Si (3.12 to 3.16 Å) bonds per nm², for the two new faces together.", "Another cut of this face gives 1.65 J/m²."]}, "run_times": {"this_property": ["The learned potential PET-OMat, first guess at the structure, which DFT may not use (24 atoms): 10 s on 4 vCPUs (AMD EPYC).", "The learned potential PET-OMat, screening and relaxations of candidate slabs, 4 runs: from 50 s (at most 112 atoms, 1 face) to 4.8 min (at most 112 atoms, 12 faces) on 16 vCPUs (AMD EPYC), summing to 9.2 min.", "r²SCAN relaxation in a fixed cell, 5 runs (cell with vacuum): from 27 s (24 atoms, 45 k-points, 5 steps) to 94 s (72 atoms, 18 k-points, 6 steps) on 16 vCPUs (AMD EPYC), summing to 4.5 min.", "r²SCAN single point, 8 runs: from 26 s (24 atoms, 104 k-points, cell with vacuum) to 82 s (72 atoms, 39 k-points, cell with vacuum) on 16 vCPUs (AMD EPYC), summing to 6.6 min.", "Together these used 5.4 vCPU-hours.", "These runs were for 5 cuts of its faces together."]}}